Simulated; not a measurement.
{"formula": "K3AuCl6", "space_group": "P2_1/c", "property": "Bader charges", "method": {"name": "r²SCAN+rVV10, with Bader's analysis of the density", "program": "our DFT code", "known_error": "In our tests on over 100 crystals, our DFT code's and VASP's mean charges of an element differed by 0.01 e in the median, and by about 0.3 e at most, in perchlorates, where our DFT code's match a calculation with all the electrons."}, "notes": ["Sites are numbered by element in the order of the structure's list, and are given only where an element's atoms differ by 0.05 e or more.", "A Bader charge is not an oxidation state: in a salt it's usually smaller, and in an alloy it also counts how the atoms share the space.", "Our own script averages the atoms' charges, and gives any maximum of the density on a bond between two like atoms of a non-metal or metalloid to those atoms.", "The values leave out spin–orbit coupling.", "The remaining notes are on the crystal's structure and ground state.", "In our tests on compounds of Rh, Ir, Pd, Pt or Au with oxygen or a halogen, the gap in r²SCAN+rVV10 was typically 30 to 50% narrower than HSE06's, which may itself be too wide."], "caution": "The crystal's structure or ground state is in some doubt; see the notes after the results.", "structure": {"cell": {"a": 4.12, "b": 8.656, "c": 15.587, "beta": 95.37}, "sites": [["K", "2a", 0, 0, 0], ["K", "4e", 0.0247, 0.2366, 0.725], ["Au", "2d", 0.5, 0, 0.5], ["Cl", "4e", 0.1029, 0.0846, 0.3962], ["Cl", "4e", 0.4592, 0.5315, 0.6768], ["Cl", "4e", 0.4999, 0.739, 0.9341]], "relaxed_in": "r²SCAN+rVV10", "starting_structure": "a calculated one from the Alexandria database"}, "values": {"mean_charges_e": {"K": 0.86, "Au": 0.85, "Cl": -0.57}, "charges_of_unlike_sites_e": {"Cl1": -0.45, "Cl2": -0.8, "Cl3": -0.46}, "mean_basin_volumes_Å3": {"K": 21.3, "Au": 18.8, "Cl": 32.3}}, "ground_state": {"method": "r²SCAN+rVV10", "program": "our DFT code", "energy_above_hull_meV_per_atom": 32, "magnetic_order": "none"}, "notes_on_the_results": {"notes": ["The remaining notes are on the crystal's structure and ground state.", "The crystal's relaxation moved far from the starting structure."]}, "run_times": {"this_property": ["Our DFT code, r²SCAN+rVV10 single point with Bader charges (20 atoms, 84 k-points): 12 s on 16 vCPUs (Intel Xeon)."]}}